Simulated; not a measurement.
{"formula": "NaW2O2Cl6", "space_group": "Imm2", "property": "electric field gradients and quadrupole couplings", "method": {"name": "r²SCAN+U+rVV10 (U = 3 eV on W)", "program": "dft", "known_error": "In our tests on 74 crystals, none a known magnet or with a U, 83 quadrupole couplings lay typically 10% from the measured ones, but small ones can be far off, and in four salts with nearly degenerate d orbitals Fe's Mössbauer splittings were mostly 1.6 to 3 times too large."}, "notes": ["The gradients are for atoms at rest. Vzz is the tensor's principal value of largest size. A coupling is the size of eQVzz/h, for the isotope's tabulated quadrupole moment Q (Stone, IAEA, INDC(NDS)-0833, 2021). A site's number counts its element's sites in the structure's order.", "Spin–orbit coupling is left out, which can move the gradients at and beside W. In our tests it moved some heavy elements' by next to nothing, and Bi's in Bi₂Se₃ by over half.", "We haven't compared a gradient at W1 and W2 with measurement, so the known error doesn't cover it.", "The gradients are those of the magnetic state, whose order, uneven filling of the orbitals or slight distortion can give a site a gradient or an asymmetry that the structure's symmetry forbids. Where it makes a site's atoms differ, the largest is given. An NQR line leaves out the hyperfine field of that order, which would split it.", "The remaining notes are on the crystal's structure and ground state.", "The magnetic orders were compared without spin–orbit coupling, which is strong on W, and can change which is lowest.", "r²SCAN+U+rVV10 can choose the wrong magnetic order, or give one to a crystal that really has none.", "A U can give moments to a compound with one d electron that really has none, as it does the metal SrVO₃, and VO₂, whose ions really pair.", "With a U, an order of the d orbitals can distort a crystal far more than it really does."], "caution": "The crystal's structure or ground state is in some doubt; see the notes after the results.", "values": {"sites": {"Na": {"Vzz_1e21_V_per_m2": 0.17, "asymmetry": 0.27, "isotope": "23Na", "quadrupole_coupling_size_MHz": 0.432, "highest_NQR_line_MHz": 0.218}, "W1": {"Vzz_1e21_V_per_m2": -43.0, "asymmetry": 0.48}, "W2": {"Vzz_1e21_V_per_m2": -52.8, "asymmetry": 0.15}, "O1": {"Vzz_1e21_V_per_m2": -0.67, "asymmetry": 0.3, "isotope": "17O", "quadrupole_coupling_size_MHz": 0.412, "highest_NQR_line_MHz": 0.122}, "O2": {"Vzz_1e21_V_per_m2": 0.96, "asymmetry": 0.68, "isotope": "17O", "quadrupole_coupling_size_MHz": 0.593, "highest_NQR_line_MHz": 0.165}, "Cl1": {"Vzz_1e21_V_per_m2": -13.0, "asymmetry": 0.34, "Vzz_axis": "along a", "isotope": "35Cl", "quadrupole_coupling_size_MHz": 25.7, "highest_NQR_line_MHz": 13.1}, "Cl2": {"Vzz_1e21_V_per_m2": 13.6, "asymmetry": 0.04, "Vzz_axis": "towards a neighbouring W", "isotope": "35Cl", "quadrupole_coupling_size_MHz": 26.8, "highest_NQR_line_MHz": 13.4}, "Cl3": {"Vzz_1e21_V_per_m2": 13.5, "asymmetry": 0.26, "Vzz_axis": "towards a neighbouring W", "isotope": "35Cl", "quadrupole_coupling_size_MHz": 26.7, "highest_NQR_line_MHz": 13.5}}}, "structure": {"cell": {"a": 3.762, "b": 11.815, "c": 10.472}, "sites": [["Na", "2a", 0, 0, 0], ["W", "2b", 0, 0.5, 0.1656], ["W", "2b", 0, 0.5, 0.8192], ["O", "2a", 0, 0, 0.3235], ["O", "2a", 0, 0, 0.6517], ["Cl", "4d", 0, 0.3555, 0.9915], ["Cl", "4d", 0, 0.3607, 0.6558], ["Cl", "4d", 0, 0.3625, 0.3279]], "relaxed_in": "r²SCAN+U+rVV10 (U = 3 eV on W)", "starting_structure": "a calculated one, made by putting other elements into a structure from the Materials Project or the Crystallography Open Database and relaxing it with the learned potential PET-OMat"}, "ground_state": {"method": "r²SCAN+U+rVV10", "program": "dft", "energy_above_hull_meV_per_atom": 17, "magnetic_order": "ferrimagnetic", "kind_of_order_is_decided_in_this_method": false}, "notes_on_the_results": {"notes": ["By Löwdin's projections, Cl1's p orbital along the axis of Vzz holds 1.92 electrons, and the two across it 1.72 each on average; Cl2's p orbital along the axis of Vzz holds 1.66 electrons, and the two across it 1.91 each on average; Cl3's p orbital along the axis of Vzz holds 1.65 electrons, and the two across it 1.90 each on average. These counts move charge from anions to cations, so they compare only between sites with like neighbours, and to about 0.03 electron. In our tests such counts followed large changes of a gradient, but not always those of about 10%.", "At Na, W1, W2, O1 and O2, a coarser mesh of k-points may change the gradient by up to a quarter, or by 0.04 × 10²¹ V/m² where it is small.", "The remaining notes are on the crystal's structure and ground state.", "The crystal's relaxation began in space group C2/m with 11 atoms in the primitive cell, and didn't keep that symmetry.", "The electrons with a U may settle in several states, and this is the lowest that a search found in this cell.", "The ground state's Fermi level lies about 1.0 eV above a gap of about 0.4 eV, with 1 electron between them for every 11 atoms.", "A U works against bonds between atoms of Mo or W, and favours moments in their place. In this crystal, atoms of Mo or W have moments, and their polyhedra share edges or faces. Not all such neighbours really bond. But if these do, their moments, their couplings and the gap may be false, and a form with shorter bonds may be more stable. An oxide may also seem much more stable than it is: of 36 with such moments, the U lowered the energy above the hull in 28, and by over 100 meV per atom in 11.", "The crystal comes out as a metal with its U, which suits insulators: a U favours moments, and an order of charges or orbitals that would open a gap can be missed."]}, "run_times": {"this_property": ["r²SCAN+U+rVV10 single point with electric field gradients, 2 runs (11 atoms, spin-polarised): 62 s (375 k-points) and 3.0 min (882 k-points) on 16 vCPUs (Intel Xeon).", "r²SCAN+U+rVV10 single point (11 atoms, 375 k-points, spin-polarised): 77 s on 16 vCPUs (Intel Xeon).", "Together these used 85 vCPU-minutes."]}}